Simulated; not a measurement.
{"formula": "MgCo6P4", "space_group": "P-6m2", "property": "magnetic moments under pressure", "method": {"name": "r²SCAN, from cells of slightly less and more volume with the shape and atoms relaxed, at 0 K", "program": "dft", "known_error": "In our tests of r²SCAN on three strongly magnetic metals, the net moment's fall with pressure was within 12% of the measured one in two of them, but three times too small in YFe₂, and in 29 crystals whose d ln m/d ln V was 1 or more, another meta-GGA found no magnetic order in half, and typically differed by a factor of two in the rest."}, "caution": "The crystal's structure or ground state is in some doubt; see the notes after the results.", "values": {"log_moment_slope_with_log_volume": 4.61, "hydrostatic_bulk_modulus_GPa": 209}, "structure": {"cell": {"a": 6.501, "c": 3.355}, "sites": [["Mg", "1a", 0, 0, 0], ["Co", "3j", 0.5353, 0.4647, 0], ["Co", "3k", 0.1995, 0.8005, 0.5], ["P", "1c", "1/3", "2/3", 0], ["P", "3k", 0.8148, 0.1852, 0.5]], "relaxed_in": "r²SCAN", "starting_structure": "a measured one from the Crystallography Open Database"}, "ground_state": {"method": "r²SCAN", "program": "dft", "energy_above_hull_meV_per_atom": 0, "magnetic_order": "ferromagnetic", "kind_of_order_is_decided_in_this_method": false}, "notes_on_the_results": {"notes": ["With 2% less and more volume (steps of 0.02 in ln V), and the shape and atoms relaxed, in the same magnetic order, the pressure changes by +4.38 and −3.99 GPa, which is a bulk modulus of 209 GPa. Each 1% of volume changes a by 0.33% and c by 0.34%.", "The integral of the spin density's size, which is 0.24 μB per atom, changes by −9.56% when squeezed and by +8.89% when stretched, so d ln m/d ln V is 4.61. The net moment changes by −0.180 and +0.164 μB per formula unit.", "The remaining notes are on the crystal's structure and ground state.", "The magnetic order is undecided, since the lowest states are too close to rank with confidence. DFT often gives a metal weak moments that the real one lacks, so this one's may not be real."]}, "run_times": {"this_property": ["r²SCAN relaxation in a fixed cell, 7 runs (11 atoms, 960 k-points, spin-polarised): from 20 s (1 step) to 43 s (4 steps) on 16 vCPUs (AMD EPYC), summing to 3.2 min."]}}